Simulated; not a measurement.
{"formula": "Sc2Pd4ZnSn", "space_group": "R-3m", "property": "plasma frequency and Fermi velocity", "method": {"name": "r²SCAN", "program": "The DFT code and BoltzTraP2 26.3.1", "known_error": "In our tests on 28 metals, its plasma frequencies missed the measured ones by 13% in the median and were mostly too high, most of all in the magnets Fe and FeSn, at 1.7 and 2.6 times the measured."}, "notes": ["BoltzTraP2 interpolated the bands from 396 irreducible k-points. The sums over the Fermi surface are at 300 K, without spin–orbit coupling. The plasma frequency is Drude's, unscreened. All electrons are taken to have one mean free path λ, which isn't calculated. Correlations that make electrons heavier are left out."], "structure": {"cell": {"a": 4.535, "c": 22.411}, "sites": [["Sc", "6c", 0, 0, 0.2519], ["Pd", "6c", 0, 0, 0.1207], ["Pd", "6c", 0, 0, 0.3718], ["Zn", "3a", 0, 0, 0], ["Sn", "3b", 0, 0, 0.5]], "relaxed_in": "r²SCAN", "starting_structure": "a calculated one from the Alexandria database"}, "values": {"plasma_frequency_eV": 4.28, "rms_fermi_velocity_1e5_m_per_s": 5.82, "resistivity_times_mean_free_path_1e-16_ohm_m2": 16.3, "lowest_plasma_frequency_eV": 3.52, "highest_plasma_frequency_eV": 4.61, "resistivity_times_mean_free_path_along_best_axis_1e-16_ohm_m2": 14.1, "resistivity_times_mean_free_path_along_worst_axis_1e-16_ohm_m2": 23.8}, "ground_state": {"method": "r²SCAN", "program": "dft", "energy_above_hull_meV_per_atom": 6, "magnetic_order": "none"}, "notes_on_the_results": {"notes": ["The plasma frequency is 4.61 eV in the ab plane and 3.52 along c, with a root mean square of 4.28. On their own k-mesh, these sums have 0.34 states per eV and atom at the Fermi level.", "The resistivity times λ is 14.1 × 10⁻¹⁶ Ω m² in the ab plane and 23.8 along c, with a harmonic mean of 16.3."]}, "run_times": {"this_property": ["r²SCAN single point with band energies (8 atoms, 392 k-points, bands at 58 k-points): 15 s on 4 vCPUs (AMD EPYC).", "r²SCAN single point with band energies, 4 runs (8 atoms, 392 k-points): from 10 s (bands at 169 k-points) to 16 s (bands at 320 k-points) on 16 vCPUs (AMD EPYC), summing to 51 s.", "BoltzTraP2, band interpolation and Boltzmann transport, 3 runs (8 atoms, 5 bands): from 5 s (58 irreducible k-points) to 7 s (396 irreducible k-points) on 4 vCPUs (AMD EPYC), summing to 18 s.", "Together these used 16 vCPU-minutes."]}}